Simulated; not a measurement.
{"series": "Tl on Ge in Si₃Ge", "what_changes": "the dopant's concentration, and with it the shape of its ordered array", "about": "These values are gathered from the members' own records, and the series may have further members that aren't given here. A pair of members is compared in the methods that have both. The methods disagree on it if two put it in opposite orders, each by more than any stated margin, and it's otherwise too close to tell if one is within that margin. Signs are counted likewise. A percentage is null where the mean size is within the margin. Agreement between methods doesn't show that they're right.", "quantities": [{"quantity": "free electrons for each dopant, with holes negative", "methods_and_checks": ["Plane-wave PAW calculations in VASP 6.6.1 (our patched build) of ordered supercells with the undoped lattice, on r²SCAN's structures (with rVV10 in a layered host), with no spin–orbit coupling. Our own script unfolds their bands onto the host's."], "members": [{"member": "3.12% of the Ge sites (3.8×10²⁰ cm⁻³)", "note": "In HSE06, r²SCAN and LAK it mixes so much with the band that its mass is rough.", "HSE06": -1.0, "r²SCAN": -1.0, "TASK": -1.0, "LAK": -1.0}, {"member": "6.25% of the Ge sites (7.5×10²⁰ cm⁻³)", "note": "In LAK it mixes so much with the band that its mass is rough.", "HSE06": -1.0, "r²SCAN": -1.0, "TASK": -1.0, "LAK": -1.0}, {"member": "12.5% of the Ge sites (1.5×10²¹ cm⁻³)", "note": "In HSE06, r²SCAN, TASK and LAK it mixes so much with the band that its mass is rough.", "HSE06": -1.0, "r²SCAN": -1.0, "TASK": -1.0, "LAK": -1.0}], "agreement": {"margin": 0.15, "all methods": {"on_each_member's_sign": {"agree": 3, "disagree": 0}, "on_each_pair's_order": {"agree": 0, "disagree": 0, "too_close_to_tell": 3}}, "r²SCAN against HSE06": {"on_each_member's_sign": {"agree": 3, "disagree": 0}, "on_each_pair's_order": {"agree": 0, "disagree": 0, "too_close_to_tell": 3}, "mean_difference": 0.0, "mean_absolute_difference_as_percent_of_the_mean_size": 0.0, "mean_absolute_difference_in_changes_between_members_as_percent_of_their_mean_size": null}, "TASK against HSE06": {"on_each_member's_sign": {"agree": 3, "disagree": 0}, "on_each_pair's_order": {"agree": 0, "disagree": 0, "too_close_to_tell": 3}, "mean_difference": 0.0, "mean_absolute_difference_as_percent_of_the_mean_size": 0.0, "mean_absolute_difference_in_changes_between_members_as_percent_of_their_mean_size": null}, "LAK against HSE06": {"on_each_member's_sign": {"agree": 3, "disagree": 0}, "on_each_pair's_order": {"agree": 0, "disagree": 0, "too_close_to_tell": 3}, "mean_difference": 0.0, "mean_absolute_difference_as_percent_of_the_mean_size": 0.0, "mean_absolute_difference_in_changes_between_members_as_percent_of_their_mean_size": null}}}, {"quantity": "the change in the gap between the host's band edges, at the undoped lattice, in eV", "methods_and_checks": ["Plane-wave PAW calculations in VASP 6.6.1 (our patched build) of ordered supercells with the undoped lattice, on r²SCAN's structures (with rVV10 in a layered host), with no spin–orbit coupling. Our own script unfolds their bands onto the host's. None of these functionals has the carriers' dynamical screening, which narrows a real doped crystal's gap, and only the hybrid has part of their exchange. The gap's narrowing by carriers missed our check: for Si in β-Ga₂O₃ and Zn in GaAs, HSE06 gave only about 12% of that inferred from measurements, and the meta-GGAs about 5%. For 11 isovalent dopants in tetrahedral hosts and In₂O₃, HSE06's change of gap, with the lattice free, always had the measured sign, and a median error of 0.02 eV, or 18% (15 to 34% in the meta-GGAs). It missed our check on the differences between one host's dopants. The array's shape matters. For 147 dopants in two shapes of cell, scaled to one concentration, r²SCAN's change of gap differed by a median of 0.012 eV (28% of it), and for one in ten by over 0.04 eV, or more than its own size. The edges are the host's own, at Γ and at M, and each is the mean of any states that the dopant splits, at one k-point of the cell. Its own states, a split-off one or another valley may lie further into the gap."], "members": [{"member": "3.12% of the Ge sites (3.8×10²⁰ cm⁻³)", "note": "In HSE06, r²SCAN and LAK it mixes so much with the band that its mass is rough.", "HSE06": -0.18, "r²SCAN": -0.143, "TASK": -0.154, "LAK": -0.171}, {"member": "6.25% of the Ge sites (7.5×10²⁰ cm⁻³)", "note": "In LAK it mixes so much with the band that its mass is rough.", "HSE06": -0.201, "r²SCAN": -0.149, "TASK": -0.172, "LAK": -0.179}, {"member": "12.5% of the Ge sites (1.5×10²¹ cm⁻³)", "note": "In HSE06, r²SCAN, TASK and LAK it mixes so much with the band that its mass is rough.", "HSE06": -0.32, "r²SCAN": -0.28, "TASK": -0.32, "LAK": -0.324}], "agreement": {"margin": 0.01, "all methods": {"on_each_member's_sign": {"agree": 3, "disagree": 0}, "on_each_pair's_order": {"agree": 2, "disagree": 0, "too_close_to_tell": 1}}, "r²SCAN against HSE06": {"on_each_member's_sign": {"agree": 3, "disagree": 0}, "on_each_pair's_order": {"agree": 2, "disagree": 0, "too_close_to_tell": 1}, "mean_difference": 0.043, "mean_absolute_difference_as_percent_of_the_mean_size": 18.4, "mean_absolute_difference_in_changes_between_members_as_percent_of_their_mean_size": 10.7}, "TASK against HSE06": {"on_each_member's_sign": {"agree": 3, "disagree": 0}, "on_each_pair's_order": {"agree": 3, "disagree": 0}, "mean_difference": 0.0183, "mean_absolute_difference_as_percent_of_the_mean_size": 7.8, "mean_absolute_difference_in_changes_between_members_as_percent_of_their_mean_size": 20.7}, "LAK against HSE06": {"on_each_member's_sign": {"agree": 3, "disagree": 0}, "on_each_pair's_order": {"agree": 2, "disagree": 0, "too_close_to_tell": 1}, "mean_difference": 0.009, "mean_absolute_difference_as_percent_of_the_mean_size": 5.0, "mean_absolute_difference_in_changes_between_members_as_percent_of_their_mean_size": 18.6}}}, {"quantity": "the change in the gap once the lattice is free, in eV", "methods_and_checks": ["Plane-wave PAW calculations in VASP 6.6.1 (our patched build) of ordered supercells with the undoped lattice, on r²SCAN's structures (with rVV10 in a layered host), with no spin–orbit coupling. Our own script unfolds their bands onto the host's. None of these functionals has the carriers' dynamical screening, which narrows a real doped crystal's gap, and only the hybrid has part of their exchange. The gap's narrowing by carriers missed our check: for Si in β-Ga₂O₃ and Zn in GaAs, HSE06 gave only about 12% of that inferred from measurements, and the meta-GGAs about 5%. For 11 isovalent dopants in tetrahedral hosts and In₂O₃, HSE06's change of gap, with the lattice free, always had the measured sign, and a median error of 0.02 eV, or 18% (15 to 34% in the meta-GGAs). It missed our check on the differences between one host's dopants. The array's shape matters. For 147 dopants in two shapes of cell, scaled to one concentration, r²SCAN's change of gap differed by a median of 0.012 eV (28% of it), and for one in ten by over 0.04 eV, or more than its own size. The edges are the host's own, at Γ and at M, and each is the mean of any states that the dopant splits, at one k-point of the cell. Its own states, a split-off one or another valley may lie further into the gap. To that is added the undoped host's change of gap, in r²SCAN, under the strain that would free the doped cell."], "members": [{"member": "3.12% of the Ge sites (3.8×10²⁰ cm⁻³)", "note": "In HSE06, r²SCAN and LAK it mixes so much with the band that its mass is rough.", "HSE06": -0.179, "r²SCAN": -0.141, "TASK": -0.153, "LAK": -0.169}, {"member": "6.25% of the Ge sites (7.5×10²⁰ cm⁻³)", "note": "In LAK it mixes so much with the band that its mass is rough.", "HSE06": -0.2, "r²SCAN": -0.147, "TASK": -0.171, "LAK": -0.177}, {"member": "12.5% of the Ge sites (1.5×10²¹ cm⁻³)", "note": "In HSE06, r²SCAN, TASK and LAK it mixes so much with the band that its mass is rough.", "HSE06": -0.299, "r²SCAN": -0.259, "TASK": -0.299, "LAK": -0.303}], "agreement": {"margin": 0.01, "all methods": {"on_each_member's_sign": {"agree": 3, "disagree": 0}, "on_each_pair's_order": {"agree": 2, "disagree": 0, "too_close_to_tell": 1}}, "r²SCAN against HSE06": {"on_each_member's_sign": {"agree": 3, "disagree": 0}, "on_each_pair's_order": {"agree": 2, "disagree": 0, "too_close_to_tell": 1}, "mean_difference": 0.0437, "mean_absolute_difference_as_percent_of_the_mean_size": 19.3, "mean_absolute_difference_in_changes_between_members_as_percent_of_their_mean_size": 12.5}, "TASK against HSE06": {"on_each_member's_sign": {"agree": 3, "disagree": 0}, "on_each_pair's_order": {"agree": 3, "disagree": 0}, "mean_difference": 0.0183, "mean_absolute_difference_as_percent_of_the_mean_size": 8.1, "mean_absolute_difference_in_changes_between_members_as_percent_of_their_mean_size": 24.2}, "LAK against HSE06": {"on_each_member's_sign": {"agree": 3, "disagree": 0}, "on_each_pair's_order": {"agree": 2, "disagree": 0, "too_close_to_tell": 1}, "mean_difference": 0.00967, "mean_absolute_difference_as_percent_of_the_mean_size": 5.5, "mean_absolute_difference_in_changes_between_members_as_percent_of_their_mean_size": 22.5}}}, {"quantity": "the Fermi level's depth into the valence band, in eV", "methods_and_checks": ["Plane-wave PAW calculations in VASP 6.6.1 (our patched build) of ordered supercells with the undoped lattice, on r²SCAN's structures (with rVV10 in a layered host), with no spin–orbit coupling. Our own script unfolds their bands onto the host's. The rise of the absorption edge, or of the Fermi level over the valence edge, missed our check: for 10 donors in oxides and GaN, HSE06's was always above the measured one, by a median of 0.24 eV, or 82%, and the meta-GGAs' by 0.23 to 0.29 eV. It had the right order in 39 of the 41 pairs of one lab's samples that differ by over 0.05 eV. Between two shapes of cell, for 120 donors and acceptors in r²SCAN, the dopant's effect on the Fermi level differed by a median of 0.006 eV (2% of its depth), and for one in ten by over 0.04 eV (9%). Its effect on the mass differed by under 4% of the mass for nine in ten."], "members": [{"member": "3.12% of the Ge sites (3.8×10²⁰ cm⁻³)", "note": "In HSE06, r²SCAN and LAK it mixes so much with the band that its mass is rough.", "HSE06": 0.179, "r²SCAN": 0.181, "TASK": 0.199, "LAK": 0.17}, {"member": "6.25% of the Ge sites (7.5×10²⁰ cm⁻³)", "note": "In LAK it mixes so much with the band that its mass is rough.", "HSE06": 0.261, "r²SCAN": 0.255, "TASK": 0.283, "LAK": 0.239}, {"member": "12.5% of the Ge sites (1.5×10²¹ cm⁻³)", "note": "In HSE06, r²SCAN, TASK and LAK it mixes so much with the band that its mass is rough.", "HSE06": 0.409, "r²SCAN": 0.402, "TASK": 0.442, "LAK": 0.393}], "agreement": {"margin": 0.03, "all methods": {"on_each_member's_sign": {"agree": 3, "disagree": 0}, "on_each_pair's_order": {"agree": 3, "disagree": 0}}, "r²SCAN against HSE06": {"on_each_member's_sign": {"agree": 3, "disagree": 0}, "on_each_pair's_order": {"agree": 3, "disagree": 0}, "mean_difference": -0.00367, "mean_absolute_difference_as_percent_of_the_mean_size": 1.8, "mean_absolute_difference_in_changes_between_members_as_percent_of_their_mean_size": 3.9}, "TASK against HSE06": {"on_each_member's_sign": {"agree": 3, "disagree": 0}, "on_each_pair's_order": {"agree": 3, "disagree": 0}, "mean_difference": 0.025, "mean_absolute_difference_as_percent_of_the_mean_size": 8.8, "mean_absolute_difference_in_changes_between_members_as_percent_of_their_mean_size": 5.7}, "LAK against HSE06": {"on_each_member's_sign": {"agree": 3, "disagree": 0}, "on_each_pair's_order": {"agree": 3, "disagree": 0}, "mean_difference": -0.0157, "mean_absolute_difference_as_percent_of_the_mean_size": 5.5, "mean_absolute_difference_in_changes_between_members_as_percent_of_their_mean_size": 5.7}}}, {"quantity": "the holes' optical mass, in free electron masses", "methods_and_checks": ["Plane-wave PAW calculations in VASP 6.6.1 (our patched build) of ordered supercells with the undoped lattice, on r²SCAN's structures (with rVV10 in a layered host), with no spin–orbit coupling. Our own script unfolds their bands onto the host's. The masses missed our check against measured plasma energies: for 10 pairs of host and dopant, HSE06's median error was 32%, and the meta-GGAs' 19 to 34%. In HSE06, Mo in In₂O₃ got no mass, and counts as a miss. P in Ge was within 1%, Sn in In₂O₃ about 10% too light, C in GaAs 45% too heavy, and Nb in SrTiO₃ 65% too light. Two labs' masses for Al in ZnO themselves differ by a factor of 1.8. Between two shapes of cell, for 120 donors and acceptors in r²SCAN, the dopant's effect on the Fermi level differed by a median of 0.006 eV (2% of its depth), and for one in ten by over 0.04 eV (9%). Its effect on the mass differed by under 4% of the mass for nine in ten."], "members": [{"member": "3.12% of the Ge sites (3.8×10²⁰ cm⁻³)", "note": "In HSE06, r²SCAN and LAK it mixes so much with the band that its mass is rough.", "HSE06": 0.354, "r²SCAN": 0.348, "TASK": 0.32, "LAK": 0.381}, {"member": "6.25% of the Ge sites (7.5×10²⁰ cm⁻³)", "note": "In LAK it mixes so much with the band that its mass is rough.", "HSE06": 0.347, "r²SCAN": 0.349, "TASK": 0.322, "LAK": 0.369}, {"member": "12.5% of the Ge sites (1.5×10²¹ cm⁻³)", "note": "In HSE06, r²SCAN, TASK and LAK it mixes so much with the band that its mass is rough.", "HSE06": 0.377, "r²SCAN": 0.374, "TASK": 0.344, "LAK": 0.399}], "agreement": {"margin": 0.03, "all methods": {"on_each_member's_sign": {"agree": 3, "disagree": 0}, "on_each_pair's_order": {"agree": 0, "disagree": 0, "too_close_to_tell": 3}}, "r²SCAN against HSE06": {"on_each_member's_sign": {"agree": 3, "disagree": 0}, "on_each_pair's_order": {"agree": 0, "disagree": 0, "too_close_to_tell": 3}, "mean_difference": -0.00233, "mean_absolute_difference_as_percent_of_the_mean_size": 1.0, "mean_absolute_difference_in_changes_between_members_as_percent_of_their_mean_size": null}, "TASK against HSE06": {"on_each_member's_sign": {"agree": 3, "disagree": 0}, "on_each_pair's_order": {"agree": 0, "disagree": 0, "too_close_to_tell": 3}, "mean_difference": -0.0307, "mean_absolute_difference_as_percent_of_the_mean_size": 8.5, "mean_absolute_difference_in_changes_between_members_as_percent_of_their_mean_size": null}, "LAK against HSE06": {"on_each_member's_sign": {"agree": 3, "disagree": 0}, "on_each_pair's_order": {"agree": 0, "disagree": 0, "too_close_to_tell": 3}, "mean_difference": 0.0237, "mean_absolute_difference_as_percent_of_the_mean_size": 6.6, "mean_absolute_difference_in_changes_between_members_as_percent_of_their_mean_size": null}}}, {"quantity": "the holes' optical mass over that of the undoped host's rigid bands with as many, less one, in %", "methods_and_checks": ["Plane-wave PAW calculations in VASP 6.6.1 (our patched build) of ordered supercells with the undoped lattice, on r²SCAN's structures (with rVV10 in a layered host), with no spin–orbit coupling. Our own script unfolds their bands onto the host's. Between two shapes of cell, for 120 donors and acceptors in r²SCAN, the dopant's effect on the Fermi level differed by a median of 0.006 eV (2% of its depth), and for one in ten by over 0.04 eV (9%). Its effect on the mass differed by under 4% of the mass for nine in ten."], "members": [{"member": "3.12% of the Ge sites (3.8×10²⁰ cm⁻³)", "note": "In HSE06, r²SCAN and LAK it mixes so much with the band that its mass is rough.", "HSE06": 9.0, "r²SCAN": 9.0, "TASK": 10.0, "LAK": 14.0}, {"member": "6.25% of the Ge sites (7.5×10²⁰ cm⁻³)", "note": "In LAK it mixes so much with the band that its mass is rough.", "HSE06": 1.0, "r²SCAN": 3.0, "TASK": 3.0, "LAK": 4.0}, {"member": "12.5% of the Ge sites (1.5×10²¹ cm⁻³)", "note": "In HSE06, r²SCAN, TASK and LAK it mixes so much with the band that its mass is rough.", "HSE06": 1.0, "r²SCAN": 1.0, "TASK": 1.0, "LAK": 3.0}], "agreement": {"margin": 8.0, "all methods": {"on_each_member's_sign": {"agree": 1, "disagree": 0, "too_close_to_tell": 2}, "on_each_pair's_order": {"agree": 0, "disagree": 0, "too_close_to_tell": 3}}, "r²SCAN against HSE06": {"on_each_member's_sign": {"agree": 1, "disagree": 0, "too_close_to_tell": 2}, "on_each_pair's_order": {"agree": 0, "disagree": 0, "too_close_to_tell": 3}, "mean_difference": 0.667, "mean_absolute_difference_as_percent_of_the_mean_size": null, "mean_absolute_difference_in_changes_between_members_as_percent_of_their_mean_size": null}, "TASK against HSE06": {"on_each_member's_sign": {"agree": 1, "disagree": 0, "too_close_to_tell": 2}, "on_each_pair's_order": {"agree": 0, "disagree": 0, "too_close_to_tell": 3}, "mean_difference": 1.0, "mean_absolute_difference_as_percent_of_the_mean_size": null, "mean_absolute_difference_in_changes_between_members_as_percent_of_their_mean_size": null}, "LAK against HSE06": {"on_each_member's_sign": {"agree": 1, "disagree": 0, "too_close_to_tell": 2}, "on_each_pair's_order": {"agree": 0, "disagree": 0, "too_close_to_tell": 3}, "mean_difference": 3.33, "mean_absolute_difference_as_percent_of_the_mean_size": null, "mean_absolute_difference_in_changes_between_members_as_percent_of_their_mean_size": null}}}, {"quantity": "the lattice's mean linear strain over the dopants' density, in Å³", "methods_and_checks": ["r²SCAN in VASP 6.6.1 (our patched build): the stress of an ordered supercell, relaxed at the undoped lattice, over the host's stiffness. Against measured lattices, for 17 dopants in Si, Ge, diamond, GaAs, GaSb and two oxides, the median error in the strain over the dopants' density was 0.25 Å³, or 9%, with every sign right, which passed our check. In those oxides, Nb's in SrTiO₃ was 1% too large, and Sn's in In₂O₃ 37% too small. It has no layered host."], "members": [{"member": "3.12% of the Ge sites (3.8×10²⁰ cm⁻³)", "note": "In HSE06, r²SCAN and LAK it mixes so much with the band that its mass is rough.", "r²SCAN": 3.59}, {"member": "6.25% of the Ge sites (7.5×10²⁰ cm⁻³)", "note": "In LAK it mixes so much with the band that its mass is rough.", "r²SCAN": 3.51}, {"member": "12.5% of the Ge sites (1.5×10²¹ cm⁻³)", "note": "In HSE06, r²SCAN, TASK and LAK it mixes so much with the band that its mass is rough.", "r²SCAN": 3.5}]}]}